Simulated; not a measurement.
{"formula": "Au2SbSe", "space_group": "R-3m", "property": "plasma frequency and Fermi velocity", "method": {"name": "r²SCAN", "program": "The DFT code and BoltzTraP2 26.3.1", "known_error": "In our tests on 28 metals, its plasma frequencies missed the measured ones by 13% in the median and were mostly too high, most of all in the magnets Fe and FeSn, at 1.7 and 2.6 times the measured."}, "notes": ["BoltzTraP2 interpolated the bands from 663 irreducible k-points. The sums over the Fermi surface are at 300 K, without spin–orbit coupling. The plasma frequency is Drude's, unscreened. All electrons are taken to have one mean free path λ, which isn't calculated. Correlations that make electrons heavier are left out."], "values": {"plasma_frequency_eV": 6.85, "rms_fermi_velocity_1e5_m_per_s": 10.1, "resistivity_times_mean_free_path_1e-16_ohm_m2": 11.3, "lowest_plasma_frequency_eV": 6.46, "highest_plasma_frequency_eV": 7.04, "resistivity_times_mean_free_path_along_best_axis_1e-16_ohm_m2": 10.7, "resistivity_times_mean_free_path_along_worst_axis_1e-16_ohm_m2": 12.6}, "structure": {"cell": {"a": 3.912, "c": 19.676}, "sites": [["Au", "6c", 0, 0, 0.2485], ["Sb", "3a", 0, 0, 0], ["Se", "3b", 0, 0, 0.5]], "relaxed_in": "r²SCAN", "starting_structure": "a calculated one from the Alexandria database"}, "ground_state": {"method": "r²SCAN", "program": "dft", "energy_above_hull_meV_per_atom": 114, "magnetic_order": "none"}, "notes_on_the_results": {"notes": ["The plasma frequency is 7.04 eV in the ab plane and 6.46 along c, with a root mean square of 6.85. On their own k-mesh, these sums have 0.39 states per eV and atom at the Fermi level.", "The resistivity times λ is 10.7 × 10⁻¹⁶ Ω m² in the ab plane and 12.6 along c, with a harmonic mean of 11.3."]}, "run_times": {"this_property": ["r²SCAN single point with band energies, 4 runs (4 atoms, 500 k-points): from 11 s (bands at 98 k-points) to 24 s (bands at 320 k-points) on 4 vCPUs (Intel Xeon), summing to 72 s.", "r²SCAN single point with band energies (4 atoms, 500 k-points, bands at 663 k-points): 9 s on 16 vCPUs (Intel Xeon).", "BoltzTraP2, band interpolation and Boltzmann transport, 3 runs (4 atoms, 4 bands): from 9 s (266 irreducible k-points) to 10 s (98 irreducible k-points) on 4 vCPUs (AMD EPYC), summing to 28 s.", "Together these used 9.1 vCPU-minutes."]}}